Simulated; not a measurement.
{"formula": "LaPd2Ga3", "space_group": "P6/mmm", "property": "electric field gradients and quadrupole couplings", "method": {"name": "r²SCAN", "program": "dft", "known_error": "In our tests on 74 crystals, 83 quadrupole couplings of various elements lay typically 10% from the measured ones, and within 25% four times in five, though small ones can be far off."}, "notes": ["The gradients are for atoms at rest. Vzz is the tensor's principal value of largest size. A coupling is the size of eQVzz/h, for the isotope's tabulated quadrupole moment Q (Stone, IAEA, INDC(NDS)-0833, 2021)."], "caution": "Some of these results are doubtful; see the notes after them.", "structure": {"cell": {"a": 5.432, "c": 4.306}, "sites": [["La", "1a", 0, 0, 0], ["Pd", "2c", "1/3", "2/3", 0], ["Ga", "3g", 0.5, 0, 0.5]], "relaxed_in": "r²SCAN", "starting_structure": "a measured one from the Crystallography Open Database"}, "values": {"sites": {"La": {"Vzz_1e21_V_per_m2": 10.4, "asymmetry": 0.0, "isotope": "139La", "quadrupole_coupling_size_MHz": 51.7, "highest_NQR_line_MHz": 11.1}, "Pd": {"Vzz_1e21_V_per_m2": null}, "Ga": {"Vzz_1e21_V_per_m2": -6.07, "asymmetry": 0.24, "Vzz_axis": "along c", "isotope": "69Ga", "quadrupole_coupling_size_MHz": 25.1, "highest_NQR_line_MHz": 12.7}}}, "ground_state": {"method": "r²SCAN", "program": "dft", "energy_above_hull_meV_per_atom": 20, "magnetic_order": "none"}, "notes_on_the_results": {"notes": ["In 10²¹ V/m², Vzz comes out as −2.93 (asymmetry 0.00) at Pd. That isn't given as a value, since it's what is left of large parts that cancel, on which our codes have disagreed.", "By Löwdin's projections, Ga's p orbital along the axis of Vzz holds 0.87 electrons, and the two across it 0.71 each on average. These counts move charge from anions to cations, so they compare only between sites with like neighbours, and to about 0.03 electron. So small an imbalance says little about the gradient.", "At La, a coarser mesh of k-points may change the gradient by up to a quarter, or by 0.04 × 10²¹ V/m² where it is small."]}, "run_times": {"this_property": ["r²SCAN single point with electric field gradients, 2 runs (6 atoms): 12 s (2,160 k-points) and 20 s (4,275 k-points) on 4 vCPUs (AMD EPYC).", "r²SCAN single point (6 atoms, 972 k-points): 10 s on 4 vCPUs (AMD EPYC).", "Together these used 2.8 vCPU-minutes."]}}